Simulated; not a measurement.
{"formula": "SrMg3Sn2", "space_group": "C2/m", "property": "relaxed structure and formation energy", "method": {"name": "r²SCAN", "program": "dft", "known_error": "On alloys and other crystals with few anions or none in our tests, it missed measured formation enthalpies by 0.05 eV per atom and volumes by 1.5% on average. Its competing phases and elements may have used any of our builds. Put on one zero, their energies agreed within 0.13 meV per atom in nine of ten, but about one magnetic run in fifty ended in another state."}, "notes": ["A learned potential took the relaxation's first steps, and DFT finished it. No distortion of lower symmetry was looked for, except any that an order of spins or orbitals brings, so the crystal may be unstable against one.", "The values with spin–orbit coupling rest on a further run, with no atom moved. All the others leave it out.", "The hull is built from a list of measured and predicted phases of these elements, in the same method. Most of those were relaxed by a learned potential and then loosely by DFT, which in a few left the potential's cell as it was.", "The states at the Fermi level are averaged over about 0.1 eV.", "A label such as Sr1 counts that element's sites, in the structure's order.", "The formation energy is relative to fcc Sr (ferromagnetic in r²SCAN, unlike the real metal; the moments lower that metal by about 8 meV per Sr atom), hcp Mg and grey Sn.", "Our list of phases has no other structure of this formula, so none was compared.", "r²SCAN puts grey tin, the reference for Sn, about 0.1 eV per atom too far below white tin, the metal (against the real difference in Mehl et al., arXiv:2010.07168). So a metal's formation energy can be about 0.1 eV too high for each Sn atom, as our fit to measured intermetallics also finds, with a wide scatter. That changes its energy above the hull only where elemental Sn is a competing phase."], "values": {"formation_energy_eV_per_atom": -0.429, "energy_above_hull_meV_per_atom": 35, "cohesive_energy_eV_per_atom": 2.67, "band_gap_eV": 0.0, "states_at_fermi_level_per_eV_per_atom": 0.26, "unenhanced_sommerfeld_coefficient_mJ_per_K2_per_mol_of_atoms": 0.62, "density_g_per_cm3": 4.06, "volume_Å3_per_atom": 27.13, "magnetic_order": "none", "formation_energy_with_spin_orbit_eV_per_atom": -0.431, "band_gap_with_spin_orbit_eV": 0.0, "states_at_fermi_level_with_spin_orbit_per_eV_per_atom": 0.26, "dimensions_of_bonding": 3, "is_polar": false, "nearest_neighbours_Å": {"Mg–Sn": 2.82, "Sr–Sn": 3.52}, "neighbours": {"Sr1": "6 Sn (4 at 3.52 and 2 at 3.67 Å) and 10 Mg (4 at 3.72, 2 at 3.93 and 4 at 4.12 Å)", "Sr2": "6 Sn (2 at 3.53, 2 at 3.55 and 2 at 3.73 Å) and 11 Mg at 3.63 to 4.26 Å", "Mg1": "4 Sn (2 at 2.82 and 2 at 3.26 Å), 4 Mg at 3.11 Å and 4 Sr at 4.02 Å", "Mg2": "4 Sn (2 at 2.98 and 2 at 3.10 Å), 5 Mg (2 at 3.11, 1 at 3.13 and 2 at 3.38 Å) and 2 Sr at 3.63 and 3.93 Å", "Mg3": "4 Sn (1 at 2.82, 1 at 2.89 and 2 at 2.91 Å), 5 Mg (1 at 3.13, 2 at 3.26 and 2 at 3.50 Å) and 3 Sr (2 at 3.76 and 1 at 4.07 Å)", "Mg4": "4 Sn (2 at 2.93, 1 at 2.96 and 1 at 2.97 Å), 3 Mg (1 at 3.16 and 2 at 3.56 Å) and 4 Sr (2 at 3.81 and 2 at 4.12 Å)", "Mg5": "4 Sn (1 at 2.93, 2 at 2.95 and 1 at 2.96 Å), 5 Mg (1 at 3.16, 2 at 3.26 and 2 at 3.38 Å) and 3 Sr (2 at 3.72 and 1 at 4.06 Å)", "Sn1": "6 Mg at 2.89 to 2.96 Å and 3 Sr (1 at 3.67 and 2 at 3.73 Å)", "Sn2": "7 Mg at 2.82 to 3.10 Å and 2 Sr at 3.53 Å", "Sn3": "5 Mg at 2.96 to 3.26 Å and 4 Sr (2 at 3.52 and 2 at 3.55 Å)"}, "shortest_distances_of_other_pairs_Å": {"Sn–Sn": 3.93}, "lowest_mixture_of_other_formulas": [{"formula": "Mg2Sn", "space_group": "Fm-3m", "share_of_atoms": 0.5, "formation_energy_eV_per_atom": -0.26, "structure_is_from": "the Materials Project"}, {"formula": "SrMgSn", "space_group": "Pnma", "share_of_atoms": 0.5, "formation_energy_eV_per_atom": -0.667, "structure_is_from": "the Materials Project"}], "energy_above_that_mixture_meV_per_atom": 35}, "structure": {"cell": {"a": 18.898, "b": 4.605, "c": 11.585, "beta": 104.32}, "sites": [["Sr", "2a", 0, 0, 0], ["Sr", "4i", 0.1556, 0, 0.7052], ["Mg", "2d", 0, 0.5, 0.5], ["Mg", "4i", 0.0419, 0, 0.3497], ["Mg", "4i", 0.2116, 0, 0.3882], ["Mg", "4i", 0.324, 0, 0.0268], ["Mg", "4i", 0.3775, 0, 0.7891], ["Sn", "4i", 0.1974, 0, 0.134], ["Sn", "4i", 0.3562, 0, 0.5297], ["Sn", "4i", 0.4655, 0, 0.2098]], "relaxed_in": "r²SCAN", "before_relaxation": {"source": "a calculated one from the Alexandria database", "space_group": "C2/m", "cell": {"a": 19.046, "b": 4.611, "c": 11.635, "beta": 104.68}, "sites": [["Sr", "2a", 0, 0, 0], ["Sr", "4i", 0.1562, 0, 0.7052], ["Mg", "2d", 0, 0.5, 0.5], ["Mg", "4i", 0.0412, 0, 0.3534], ["Mg", "4i", 0.2112, 0, 0.3872], ["Mg", "4i", 0.3244, 0, 0.0283], ["Mg", "4i", 0.3779, 0, 0.7903], ["Sn", "4i", 0.1977, 0, 0.1329], ["Sn", "4i", 0.3564, 0, 0.5293], ["Sn", "4i", 0.4655, 0, 0.2097]]}}, "notes_on_the_results": {"notes": ["The relaxed crystal is itself among the listed phases, one from Alexandria.", "No moments survive from a start with parallel spins.", "Its electrons could fill whole bands, but these overlap the next by at least 0.80 eV."]}, "run_times": {"relaxation_and_ground_state": ["The learned potential PET-MAD, first guess at the structure, which DFT may not use (18 atoms): 18 s on 4 vCPUs (AMD EPYC).", "r²SCAN single point (18 atoms, 25 k-points, spin-polarised): 61 s on 4 vCPUs (Intel Xeon).", "r²SCAN single point, 3 runs (18 atoms): from 7 s (81 k-points, light settings) to 16 s (225 k-points) on 16 vCPUs (AMD EPYC), summing to 32 s.", "r²SCAN relaxation (18 atoms, 96 k-points, 5 steps): 23 s on 16 vCPUs (Intel Xeon).", "r²SCAN single point with band energies (18 atoms, 108 k-points, bands at 138 k-points): 24 s on 16 vCPUs (AMD EPYC).", "r²SCAN single point with density of states (18 atoms, 60 k-points, 480-point k-mesh for the density of states): 33 s on 16 vCPUs (Intel Xeon).", "r²SCAN+SOC single point with density of states (18 atoms, 60 k-points, 480-point k-mesh for the density of states): 87 s on 16 vCPUs (AMD EPYC).", "Together these used 58 vCPU-minutes."]}}